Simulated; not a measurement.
{"formula": "NaGdGeO4", "space_group": "Pnma", "property": "altermagnetism and spin splitting", "method": {"name": "r²SCAN", "program": "dft", "known_error": "Its classing of a given order agreed with a second analysis for all 137 antiferromagnets in our tests, so it is as sure as the calculated order and structure."}, "notes": ["These values belong to the calculated collinear order, which may well not be the real one, and another order would have others.", "In the calculated order, spins are opposed in all of the Gd–Gd pairs at 4.25 Å and in none at 5.29 Å. The real crystal's pattern can be another.", "The remaining notes are on the crystal's structure and ground state.", "The gap in r²SCAN is typically 20 to 30% too narrow, by our tests.", "r²SCAN can choose the wrong magnetic order, or give one to a crystal that really has none."], "caution": "Some of these results are doubtful; see the notes after them.", "structure": {"cell": {"a": 11.53, "b": 6.533, "c": 5.291}, "sites": [["Na", "4a", 0, 0, 0], ["Gd", "4c", 0.2218, 0.25, 0.4998], ["Ge", "4c", 0.4047, 0.25, 0.0596], ["O", "4c", 0.0452, 0.25, 0.3179], ["O", "4c", 0.3922, 0.25, 0.7337], ["O", "8d", 0.1707, 0.5442, 0.7099]], "relaxed_in": "r²SCAN", "starting_structure": "a calculated one from the Materials Project"}, "values": {"is_altermagnet": false, "largest_spin_moment_within_a_sphere_μB": 6.85, "best_other_order_less_best_altermagnet_meV_per_magnetic_atom": 0.0}, "ground_state": {"method": "r²SCAN", "program": "dft", "energy_above_hull_meV_per_atom": 0, "magnetic_order": "antiferromagnetic", "kind_of_order_is_decided_in_this_method": false}, "notes_on_the_results": {"notes": ["It isn't an altermagnet, since an inversion takes one spin's atoms to the other's, which makes the two spins' bands the same at every k-point. Of the orders that were searched, the best altermagnet lies within 0.5 meV per Gd of it, which is too close to rank. That compares the best order of each sort on the structure and k-points of the search's rougher runs, and so leaves out what each gains by relaxing.", "The remaining notes are on the crystal's structure and ground state.", "The magnetic order is undecided, since the lowest states are too close to rank with confidence.", "The gap depends on the order: in r²SCAN and on the same k-points, another state, with a net moment of 3.5 μB per formula unit, has a gap that is 0.08 eV narrower."]}}